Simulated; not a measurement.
{"formula": "LaAuGa5", "space_group": "P4/mmm", "property": "relaxed structure and formation energy", "method": {"name": "r²SCAN", "program": "our DFT code", "known_error": "On alloys and other crystals with few anions or none in our tests, it missed measured formation enthalpies by 0.05 eV per atom and volumes by 1.5% on average. Its competing phases and elements may have used any of our builds. Put on one zero, their energies agreed within 0.13 meV per atom in nine of ten, but about one magnetic run in fifty ended in another state."}, "notes": ["A learned potential took the relaxation's first steps, and DFT finished it. No distortion of lower symmetry was looked for, except any that an order of spins or orbitals brings, so the crystal may be unstable against one.", "The values with spin–orbit coupling rest on a further run, with no atom moved. All the others leave it out. In our tests on six compounds, our DFT code and VASP differed by 0.01 eV per atom on average in the coupling's effect on the formation energy.", "The hull is built from a list of measured and predicted phases of these elements, in the same method. Most of those were relaxed by a learned potential and then loosely by DFT, which in a few left the potential's cell as it was.", "In our tests the cohesive energies of 22 transition metals missed by 0.4 eV per atom on average, and a compound carries its elements' errors in proportion.", "The states at the Fermi level are averaged over about 0.1 eV.", "A label such as Ga1 counts that element's sites, in the structure's order.", "The formation energy is relative to double hcp La, fcc Au and α-Ga.", "Our list of phases has no other structure of this formula, so none was compared."], "structure": {"cell": {"a": 4.522, "c": 7.05}, "sites": [["La", "1a", 0, 0, 0], ["Au", "1b", 0, 0, 0.5], ["Ga", "1c", 0.5, 0.5, 0], ["Ga", "4i", 0, 0.5, 0.2984]], "relaxed_in": "r²SCAN", "before_relaxation": {"source": "a calculated one from the Alexandria database", "space_group": "P4/mmm", "cell": {"a": 4.579, "c": 7.055}, "sites": [["La", "1a", 0, 0, 0], ["Au", "1b", 0, 0, 0.5], ["Ga", "1c", 0.5, 0.5, 0], ["Ga", "4i", 0, 0.5, 0.2956]]}}, "values": {"formation_energy_eV_per_atom": -0.374, "energy_above_hull_meV_per_atom": 160, "cohesive_energy_eV_per_atom": 3.45, "band_gap_eV": 0.0, "states_at_fermi_level_per_eV_per_atom": 0.38, "unenhanced_sommerfeld_coefficient_mJ_per_K2_per_mol_of_atoms": 0.9, "density_g_per_cm3": 7.89, "volume_Å3_per_atom": 20.59, "magnetic_order": "none", "formation_energy_with_spin_orbit_eV_per_atom": -0.386, "band_gap_with_spin_orbit_eV": 0.0, "states_at_fermi_level_with_spin_orbit_per_eV_per_atom": 0.38, "dimensions_of_bonding": 3, "is_polar": false, "nearest_neighbours_Å": {"Au–Ga": 2.67, "Ga–Ga": 2.84, "La–Ga": 3.09}, "neighbours": {"La": "12 Ga (8 at 3.09 and 4 at 3.20 Å) and 2 Au at 3.53 Å", "Au": "8 Ga at 2.67 Å and 2 La at 3.53 Å", "Ga1": "8 Ga at 3.09 Å and 4 La at 3.20 Å [cuboctahedron]", "Ga2": "2 Au at 2.67 Å, 7 Ga (1 at 2.84, 2 at 3.09 and 4 at 3.20 Å) and 2 La at 3.09 Å"}, "lowest_mixture_of_other_formulas": [{"formula": "LaAuGa6", "space_group": "P4/mmm", "share_of_atoms": 0.762, "formation_energy_eV_per_atom": -0.474, "structure_is_from": "Alexandria"}, {"formula": "LaAuGa3", "space_group": "I4mm", "share_of_atoms": 0.238, "formation_energy_eV_per_atom": -0.729, "structure_is_by_analogy": true}], "energy_above_that_mixture_meV_per_atom": 160}, "notes_on_the_results": {"notes": ["No moments survive from a start with parallel spins."]}, "run_times": {"relaxation_and_ground_state": ["The learned potential PET-MAD, first guess at the structure, which DFT may not use (7 atoms): 10 s on 4 vCPUs (AMD EPYC).", "Our DFT code, r²SCAN single point, 4 runs (7 atoms): from 5 s (216 k-points, light settings) to 16 s (640 k-points) on 4 vCPUs, summing to 38 s.", "Our DFT code, r²SCAN relaxation (7 atoms, 256 k-points, 4 steps): 16 s on 4 vCPUs (Intel Xeon).", "Our DFT code, r²SCAN single point with band energies (7 atoms, 294 k-points, bands at 160 k-points): 15 s on 4 vCPUs (AMD EPYC).", "Our DFT code, r²SCAN single point with density of states (7 atoms, 128 k-points, 1,024-point k-mesh for the density of states): 15 s on 4 vCPUs (AMD EPYC).", "Our DFT code, r²SCAN+SOC single point with density of states (7 atoms, 128 k-points, 1,024-point k-mesh for the density of states): 21 s on 16 vCPUs (Intel Xeon).", "Together these used 12 vCPU-minutes."]}}